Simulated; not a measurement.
{"property": "capture of carriers at a defect's level", "host": "bixbyite Y₂O₃", "formula": "Y2O3", "space_group": "Ia-3", "defect": "vanadium (V, which isn't a vacancy) on a site of Y", "symbol": "V_Y", "level": "(+2/+1)", "lies_on": "site 2 of Y's 2 kinds (6 O at a mean 2.28 Å in the crystal)", "series": ["Capture at the levels of V_Y in bixbyite Y₂O₃", "Capture at the (+2/+1) level of V_Y in bixbyite Y₂O₃, alone and with a neighbouring defect", "Capture at the (+2/+1) level of defects on a site of Y in bixbyite Y₂O₃", "Capture at the (+2/+1) level of V on a cation's site, in several hosts"], "method": "Every value is calculated by DFT, and not measured, in our plane-wave PAW DFT code. Each is under its method's name: the screened hybrid HSE06; DD-r²SCAN, which is r²SCAN with a share of 1/ε∞ = 0.267 of unscreened exact exchange; the middle-range hybrid HISS; or plain r²SCAN, whose gap is too narrow. The cell has 160 sites, on r²SCAN's lattice, with one mean-value k-point and smooth cutoffs centred on 510 eV (HSE06 and HISS) and 540 eV (DD-r²SCAN and r²SCAN). Each charge's start came from a search of many sites, shapes and spins in r²SCAN and HSE06. HSE06 relaxed those starts. To find two states that a downhill path joins, one charge's structure is then given the other charge and relaxed. Each method relaxed both states at those spins, and followed each along the line through the minima, with closed shells kept unpolarised. Lower electronic states were searched for at both minima's structures, and not at the other points. The points take a looser SCF tolerance than the default, which moved a test's energy by under 0.2 meV. Where the carrier leaves its orbital on the defect, the difference of the two curves is extended as a straight line. Levels have Kumagai and Oba's correction (Phys. Rev. B 89, 195205), and count from that method's own band edges. The ions beyond the cell are added, as a second vibration that a point charge displaces, to the relaxation energies, Huang–Rhys factors, light, barriers and cross-sections. Cross-sections follow Alkauskas, Yan and Van de Walle (Phys. Rev. B 90, 075202), on each method's anharmonic curves. All take HSE06's electron–phonon coupling with the bands within 26 meV of the edge, uncorrected for the cell's charge, and a point charge's Sommerfeld factor at HSE06's harmonic mean mass. That analysis is by our own code. There is no spin–orbit coupling, dispersion term, vibrational entropy or narrowing of the gap by vibrations.", "lab_check": {"result": "This kind missed most of the marks that were set before it was compared with measurements. Only its levels passed. The figures are HSE06's, mostly for Si, Ge and GaN, and no gate oxide or silicon nitride was checked.", "levels": "Passed in HSE06 and DD-r²SCAN, and missed in the other two. 55 of 57 were found, and missed by 0.13 eV on average (10% of the gap), and by up to 0.67. DD-r²SCAN's missed by 0.13, HISS's by 0.18 and r²SCAN's by 0.28. Differences within a host missed by 0.14 eV, which is 90% of their mean size, though those over 0.2 eV had the right sign in 93% of pairs. The only three in oxides (Ga₂O₃ and ZnO) were all about 0.4 eV too shallow (34 to 71% of their depth). HSE06's gaps of GaN and AlN are 8% too narrow, and the other hybrids' 5 to 16% too wide. Oxides' gaps may be further off.", "relaxation_energies": "Missed. 20 were too large by 0.17 eV on average (53% of the measured mean), as an offset and not a factor, and the other hybrids' were larger still. In GaN about 0.07 eV of that comes from how the measured ones are defined. Changes within a host were good to 28%, and those over 0.1 eV had the right sign in 96% of pairs. Ten phonon energies were 37% too low, largely as they leave out the ions beyond the cell.", "light": "Missed. All 16 energies were too low, by 0.45 eV on average (17%; DD-r²SCAN's missed by 12% and HISS's by 11%) and by up to 1.3 in ZnO, though changes over 0.2 eV within a host all had the right sign. Ten widths in GaN were within 11% on average, but their order was unreliable.", "cross_sections": "Missed badly. 30 of 44 got a value. The 16 that release under three times their relaxation energy were off by a median factor of 10, and by up to 10⁵. The other 14 were off by a median factor of about 6,000, and by up to 10¹⁰ or more, nearly all too low, as were all 7 at attractive centres.", "barriers": "Missed. The cross-sections' own had a value for only 11, which missed by 0.02 eV on average, or as much as their size. Of the 16 classical barriers on the curves, 8 were under 0.1 eV, and the rest were 0.12 to 2.3 eV. So a high barrier or a small cross-section here doesn't show that the real capture is slow."}, "known_error": "A random sample, of 69 levels of 25 defects, was repeated in HSE06 in a cell about twice as large, at one k-point. In gaps over 2 eV the levels moved by 0.3% of the gap on average, the relaxation energies by 1.5% of their mean and the barriers by 5% of theirs. In narrower gaps those were 1.3%, 7% and 27%, the last mostly in a few cases. Cross-sections typically moved under twofold, but at worst by over 10⁵ (in Ge). By the later, fuller set of those repeats, about one in nine distances between the minima, and one in seven Huang–Rhys factors, moved by 10% or more. Searching 26 crossings in all coordinates changed their barriers by about 20% of their mean, and lowered 5 by over 0.1 eV. In a small cell, VASP's HSE06 repeated 172 sums of the two relaxation energies to 0.3% of their mean in the wider gaps, and to 0.5% in the narrower. In one more it ended in another electronic state, and was 55% higher. A barrier that rests on an extended curve is rough. Searching 47 defects again, with three times the random moves, found a state that was over 0.1 eV lower at 5 of their 154 stable charges (3%), all in oxides.", "definitions": "Q is the mass-weighted distance along the straight line from the higher charge's minimum (x = 0) to the lower's (x = 1). A charge's relaxation energy is its energy at the other's structure above its own minimum. Its phonon energy is from the cell's curvature along Q about that minimum, and its Huang–Rhys factor counts the phonons in its relaxation. A barrier on the curves is the least classical energy at which the two states meet, with the carrier at its band's edge. Tunnelling or a crossing off the line can make a real activation energy far lower, and a repulsive centre's field adds to it. Marcus's is (released − λ)²/4λ, for the mean relaxation energy λ, where the two are within twofold. A capture is inverted if it releases more than the final charge's relaxation energy. Light's energies are vertical ones, between the level and that band's edge. They're given where they lie in the gap and both charges keep the carrier on the defect, and don't show that it glows. A width is at half height, for a Gaussian. It takes one vibration along the line for all those in the cell, and so is narrower than they would give wherever soft and stiff ones both take part. A cross-section is for direct capture by many phonons alone, into one final structure, and is the coefficient over √(3kT/m), with the density-of-states mass. It leaves out capture through excited or hydrogen-like states, other vibrations, Auger capture and light, so a real one can be far larger. The carrier is taken to be in its band, though many oxides trap holes by themselves. A host's atom between the sites, with an empty site beside it, has sometimes just swung aside by about 1 Å, with its bonds whole. A small v is a vacancy.", "notes_with_values_in_HSE06_unless_they_name_another_method": ["In this host HSE06 traps a hole with no defect, about 0.13 eV from its band's edge. So a defect binds one only by as much as its level is deeper than that."], "band_gap_eV": {"HSE06": 5.66, "DD-r²SCAN": 6.82, "HISS": 6.42, "r²SCAN": 4.67}, "level_above_valence_band_eV": {"HSE06": 1.99, "DD-r²SCAN": 2.34, "HISS": 2.0, "r²SCAN": 1.61}, "distance_between_the_minima_u½Å": {"HSE06": 3.21, "DD-r²SCAN": 3.27, "HISS": 3.34, "r²SCAN": 2.71}, "longest_move_of_an_atom_Å": {"HSE06": 0.22, "DD-r²SCAN": 0.23, "HISS": 0.24, "r²SCAN": 0.15}, "part_of_each_relaxation_energy_from_ions_beyond_the_cell_eV": 0.29, "states": [{"charge": 2, "net_spin_μB": 0, "structure_in_HSE06": "One V lies on a 6-fold site of Y, with 4 O at 1.74 to 1.75 Å.", "relaxation_energy_eV": {"HSE06": 1.29, "DD-r²SCAN": 1.35, "HISS": 1.4, "r²SCAN": 1.06}, "phonon_energy_meV": {"HSE06": 34, "DD-r²SCAN": 35, "HISS": 35, "r²SCAN": 34}, "Huang_Rhys_factor": {"HSE06": 33.0, "DD-r²SCAN": 35.0, "HISS": 36.0, "r²SCAN": 26.0}}, {"charge": 1, "net_spin_μB": 1, "structure_in_HSE06": "One V lies on a 6-fold site of Y, with 6 O at 1.86 to 2.40 Å.", "relaxation_energy_eV": {"HSE06": 1.43, "DD-r²SCAN": 1.52, "HISS": 1.57, "r²SCAN": 1.22}, "phonon_energy_meV": {"HSE06": 27, "DD-r²SCAN": 28, "HISS": 28, "r²SCAN": 30}, "Huang_Rhys_factor": {"HSE06": 46.0, "DD-r²SCAN": 48.0, "HISS": 50.0, "r²SCAN": 35.0}}], "electron_capture": {"reaction": "V_Y(+2) + e⁻ → V_Y(+1)", "centre": "attractive", "energy_released_eV": {"HSE06": 3.67, "DD-r²SCAN": 4.48, "HISS": 4.42, "r²SCAN": 3.06}, "barrier_rests_on_an_extended_curve_in": "HSE06", "Marcus's_barrier_eV": {"HSE06": 0.98, "DD-r²SCAN": 1.62, "HISS": 1.45, "r²SCAN": 0.81}, "emitted_light_eV": {"HSE06": 2.24, "DD-r²SCAN": 2.96, "HISS": 2.85, "r²SCAN": 1.84}, "its_width_at_0_K_eV": {"HSE06": 0.58, "DD-r²SCAN": 0.6, "HISS": 0.61, "r²SCAN": 0.56}, "absorbed_light_that_frees_the_carrier_eV": {"HSE06": 4.96, "DD-r²SCAN": 5.83, "HISS": 5.82, "r²SCAN": 4.12}, "doubts_on_the_cross_section": "An attractive centre often captures much faster through its hydrogen-like states.", "direct_multiphonon_cross_section_at_300_K_cm²": {"HSE06": 9.4e-23, "DD-r²SCAN": "under 1e-24", "HISS": "under 1e-24", "r²SCAN": 1.6e-20}, "in_HSE06": {"coupling_eV_per_u½Å": 0.02, "coupling_taken_at": "V_Y(+1)", "Sommerfeld_factor_at_300_K": 18.0, "coefficient_at_300_K_cm³_per_s": 1.5e-15, "cross_section_cm²": {"150 K": 3.2e-24, "450 K": 2.7e-21}, "its_activation_energy_near_300_K_eV": 0.19}}, "hole_capture": {"reaction": "V_Y(+1) + h⁺ → V_Y(+2)", "centre": "repulsive", "energy_released_eV": {"HSE06": 1.99, "DD-r²SCAN": 2.34, "HISS": 2.0, "r²SCAN": 1.61}, "barrier_on_the_curves_eV": {"HISS": 0.09}, "Marcus's_barrier_eV": {"HSE06": 0.07, "DD-r²SCAN": 0.14, "HISS": 0.05, "r²SCAN": 0.05}, "emitted_light_eV": {"HSE06": 0.7, "DD-r²SCAN": 0.99, "HISS": 0.6, "r²SCAN": 0.55}, "its_width_at_0_K_eV": {"HSE06": 0.48, "DD-r²SCAN": 0.49}, "absorbed_light_that_frees_the_carrier_eV": {"HSE06": 3.42, "DD-r²SCAN": 3.85, "HISS": 3.57, "r²SCAN": 2.83}, "direct_multiphonon_cross_section_at_300_K_cm²": {"HSE06": 7.8e-21, "DD-r²SCAN": 3.2e-22, "HISS": 2.1e-20, "r²SCAN": 1.5e-20}, "its_range_among_the_hybrids_in_decades": 1.8, "in_HSE06": {"coupling_eV_per_u½Å": 0.004, "coupling_taken_at": "V_Y(+2)", "Sommerfeld_factor_at_300_K": 0.00023, "coefficient_at_300_K_cm³_per_s": 5.4e-14, "cross_section_cm²": {"150 K": 2.4e-22, "450 K": 5.1e-20}, "its_activation_energy_near_300_K_eV": 0.13}}, "agreement_between_methods": {"the_level_lies": {"in the gap's lower half": "HSE06, DD-r²SCAN, HISS and r²SCAN"}, "the_lower_barrier_on_the_curves_is": {"the hole's": "HSE06, DD-r²SCAN, HISS and r²SCAN"}, "the_electron's_capture_is": {"inverted": "HSE06, DD-r²SCAN, HISS and r²SCAN"}, "the_hole's_capture_is": {"inverted": "HSE06, DD-r²SCAN, HISS and r²SCAN"}, "range_of_λ_among_the_hybrids_as_percent_of_its_mean": 9}, "atoms_in_HSE06": {"orbital_that_takes_the_carrier": "By Löwdin's projections at x = 0.5 and one k-point, which can make like atoms differ, it has 76% on V1 (mostly d), 7% on O1 (mostly p) and 7% on O2 (mostly p), and 0% on the half of the atoms that is furthest from the defect.", "bonds_and_near_distances_that_change_most_Å_from_+2_to_+1": ["O5–V1 2.712 → 2.402", "O6–V1 2.714 → 2.404", "Y1–O4 2.631 → 2.440", "O3–Y2 2.631 → 2.441", "O1–V1 1.738 → 1.921", "O2–V1 1.738 → 1.921"], "columns": "atom | place at x = 0, in Å from the defect's middle | move to x = 1, in Å | moments at x = 0 and 1, in μB | Bader charges likewise", "nearest_atoms": ["V1 | 0.00 0.00 0.00 | -0.18 0.00 0.00 | 0.00 0.96 | 2.38 2.24", "O1 | 1.14 -0.92 0.94 | 0.03 -0.01 0.07 | 0.00 0.02 | -1.22 -1.38", "O2 | 1.14 0.92 -0.94 | 0.03 0.01 -0.07 | 0.00 0.02 | -1.22 -1.38", "O3 | -0.77 -1.07 -1.16 | -0.03 -0.11 -0.14 | 0.00 -0.02 | -1.23 -1.35", "O4 | -0.77 1.06 1.16 | -0.03 0.11 0.14 | 0.00 -0.02 | -1.23 -1.35", "Y1 | 0.14 3.03 2.66 | -0.02 -0.03 -0.03 | 0.00 0.00 | 2.23 2.23", "Y2 | 0.14 -3.03 -2.66 | -0.02 0.03 0.03 | 0.00 0.00 | 2.23 2.23"]}, "curves_in_HSE06": {"columns": "x | Q in u½Å | the cell's energy in eV above its own minimum, of V_Y(+2) | of V_Y(+1). Brackets mark a point that the curve leaves out, as one charge's electrons are changing their state there or before it, and a dash one that wasn't obtained.", "points": ["-1.16 | -3.71 | 2.625 | –", "-0.88 | -2.84 | 1.426 | (4.837)", "-0.61 | -1.96 | 0.628 | 3.379", "-0.34 | -1.08 | 0.177 | 2.202", "0.00 | 0.00 | 0.000 | 1.142", "0.25 | 0.80 | 0.081 | 0.607", "0.50 | 1.61 | 0.296 | 0.255", "0.75 | 2.41 | 0.610 | 0.061", "1.00 | 3.21 | 0.996 | 0.000", "1.38 | 4.42 | 1.668 | 0.124", "1.84 | 5.90 | 2.603 | 0.587", "2.30 | 7.39 | (3.698) | 1.403", "2.78 | 8.94 | – | (2.372)"]}, "host_crystal": {"primitive_cell_Å": ["5.3045 5.3045 5.3045", "5.3045 -5.3045 -5.3045", "-5.3045 5.3045 -5.3045"], "supercell_matrix": [[-1, 1, 0], [0, -1, 1], [1, 2, 1]], "nearest_image_Å": 15, "means_over_directions_in_r²SCAN": {"optical_permittivity": 3.75, "static_permittivity": 12.8, "mean_longitudinal_optical_phonon_meV": 74}, "masses_of_one_band_and_valley_in_HSE06": {"electron": {"density_of_states": 0.52, "harmonic_mean": 0.52}, "hole": {"density_of_states": 2.9, "harmonic_mean": 2.5}}}, "run_times": ["HSE06 relaxation and search for lower electronic states in our DFT code, 3 runs (160 atoms): 32 to 56 s each on one H100.", "HSE06 in our DFT code: both charges' relaxations, the points of both curves, and the searches for lower electronic states (160 atoms): 342 s on one H100.", "HSE06 relaxation of the perfect supercell, and band edges in the primitive cell, in our DFT code (160 atoms): 20 s on one H200.", "HSE06 electron–phonon couplings with the band edges in our DFT code (160 atoms): 309 s on one H100.", "DD-r²SCAN in our DFT code: both charges' relaxations, the points of both curves, and the searches for lower electronic states (160 atoms): 489 s on one H100.", "DD-r²SCAN relaxation of the perfect supercell, and band edges in the primitive cell, in our DFT code (160 atoms): 20 s on one H200.", "HISS in our DFT code: both charges' relaxations, the points of both curves, and the searches for lower electronic states (160 atoms): 417 s on one H100.", "HISS relaxation of the perfect supercell, and band edges in the primitive cell, in our DFT code (160 atoms): 37 s on one H200.", "r²SCAN in our DFT code: both charges' relaxations, the points of both curves, and the searches for lower electronic states (160 atoms): 1,710 s on 32 vCPUs (Intel Xeon 6975P-C).", "r²SCAN relaxation of the perfect supercell, and band edges in the primitive cell, in our DFT code (160 atoms): 18 s on 32 vCPUs (AMD EPYC)."]}